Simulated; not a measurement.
{"film": "amorphous Ga–Zn oxide (Ga:Zn = 1:2)", "defect": "one H in an oxygen vacancy", "method": "Plane-wave PAW DFT in VASP 6.6.1, with the potentials In_d, Ga_d_GW, Zn, O and H, at 450 eV, in a periodic amorphous cell of about 72 metal atoms, made self-consistent at the one k-point (¼, ¼, ¼). Each run begins with a rough one in PBEsol, which in a charged cell gives a BRMIX warning, as it starts from neutral atoms. Every run is a single point at a structure that r²SCAN relaxed in our DFT code, in a cell that a learned potential had quenched. A defect's structure is a minimum from a search about one site. It needn't be the lowest there, nor its charge the stable one. The cell has one defect for about 100 O, and a uniform background cancels any charge. Its O are matched to the perfect film's by the least movement, which also names any vacant site, and a distance from the defect is from the nearest of that site and its H. r²SCAN and LAK are meta-GGAs, and HSE06 is a screened hybrid. A quadrupole coupling, as NMR sees it, is C_Q = eQV_zz/h, where V_zz is the largest principal value in size of the electric field gradient at the nucleus, with the atoms at rest and no spin. η is that tensor's asymmetry, from 0 to 1, and near 1 the sign of C_Q means little. Q is 2.85783 for ²H, −25.58 for ¹⁷O, 772 for ¹¹⁵In, 107 for ⁷¹Ga and 122 for ⁶⁷Zn, in mb (Pyykkö, Mol. Phys. 116, 1328, 2018), the last good to 8%. The cores are frozen, so their polarisation is left out. The atoms described are any H, any hydroxyl's O, the nearest metal to any H on metal and, where electrons are trapped, the nearby metal or pair of metals whose spheres gain most s electrons in r²SCAN. Beside an H, those must also match the metals that hold the electrons in our DFT code. If that leaves no O or no metal, the most changed one is added, which is that within 4 Å whose 1s level the defect moves most, up or down. In, Ga and Zn count as bonded to O within 2.65, 2.35 and 2.5 Å, and to H within 2.45, 2.2 and 2.25, and H to O within 1.3.", "film's_making": "The film is modelled by 7 cubic, periodic and stoichiometric cells of 156 atoms, with no surface and no hydrogen of their own. A learned potential cooled each from a melt, at 30 K/ps from 1,900 to 700 K, at no pressure. Most compositions were cooled more slowly, but those like this one then tend to crystallise. 1 more of this film's cells was dropped for beginning to crystallise. r²SCAN relaxed the cells to zero pressure, though a cube keeps a shear stress of about 1 GPa, and aged them: it put a vacancy (neutral, and +2) or a proton at each O, or a hydride beside each metal atom, relaxed, undid that and relaxed again, and kept any form that was over 0.04 eV lower with no O–O or metal–metal bond. A wider search can still find lower ones. A sputtered or ALD film isn't made so, and its structure may differ.", "known_errors": "Against PySCF's r²SCAN with all electrons in 11 small molecules, the gradients at In, Ga and Zn were on average 10 to 12% too small with the usual potentials, and 2 to 4% with semicore ones, which free the next s and p shells. With either they were about 4% too small at O, and 3% too large at H. In four cells of amorphous InGaZnO₄, semicore potentials raised In's by 10%, Ga's by 9% and Zn's by 4%. No value here is corrected for that. In five defects' cells with the usual potentials, a cutoff of 600 eV or four k-points moved an element's in r²SCAN by under 1% on average. No larger cell was tried, and no second code has repeated a film.", "lab_check": "Against seven measured couplings of Zn, Ga and O in crystalline oxides and hydroxides, r²SCAN's median miss was 20%, which misses our bar of 15%, LAK's 20% and HSE06's 18%. r²SCAN's were 20 to 26% too small at three Ga, 43% at the one Zn, and up to 17% too large at three O. With semicore potentials, which we tried afterwards, its median miss was 18%. We found none at In or H, or in a film.", "series": "Quadrupole couplings: single H atoms in oxygen vacancies in amorphous Ga–Zn oxide (Ga:Zn = 1:2)", "cell": {"name": "cell 6, site 126", "atoms_with_no_defect": "Ga24 Zn48 O84", "side_Å": 12.54, "film's_density_g/cm³": 5.14}, "charge": "−1", "hydrogen_is": "H on metal", "metals_about_the_vacant_site_in_the_perfect_film": "GaZn3", "atoms_within_4_Å_of_the_defect_or_described_below,_by_their_numbers_in_this_cell,_xyz_in_Å": "the vacant site: 0.36 0.38 -0.21; H 155: 0.00 0.00 0.00; Zn 59: 0.96 -1.30 -0.23; Zn 62: -1.31 0.95 -1.00; Ga 13: 2.26 1.50 -0.85; Zn 63: -0.31 1.39 1.81; O 101: 2.70 -0.26 -0.19; O 120: -1.96 -0.78 -1.53; O 136: -1.91 1.74 0.65; O 153: -0.35 2.33 -1.98; O 116: 1.30 0.57 2.46; O 132: 1.08 -2.65 1.22; O 112: 2.29 0.88 -2.66; O 111: 1.37 -2.19 -1.92; Zn 27: 3.10 0.22 1.69; Zn 57: 1.14 -1.37 2.90; Zn 38: 1.67 3.48 0.68; Zn 39: 0.49 1.53 -3.49; O 105: -0.02 3.40 1.86; O 118: -1.63 0.89 3.26; Zn 25: -3.17 0.79 1.85; Ga 2: -3.51 -1.34 -0.65; Zn 30: -1.45 -1.34 -3.27; O 109: -3.55 -0.97 1.13; Zn 71: 2.55 -1.10 -3.04; Zn 68: -0.46 -3.73 1.09", "about_this_form": ["Its H is bonded as at charge +1, and metals nearby trap the two further electrons. Except in Ga-rich films with no In, such forms nearly always lie over their site's form at +1 in HSE06, even with the Fermi level at the conduction edge.", "The film doesn't go back once this defect is undone, so its changes include a lasting rearrangement."], "nuclei": [{"nucleus": "²H of atom 155", "is": "an H on metal", "neighbours_(and_how_many_O_each_metal_has)": "Zn at 1.63 Å (3 O), Zn at 1.90 Å (3 O); nearest O at 2.60 and 2.67 Å", "C_Q_MHz": {"r²SCAN": 0.061, "LAK": 0.063, "HSE06": 0.063}, "η": {"r²SCAN": 0.24, "LAK": 0.24, "HSE06": 0.25}}, {"nucleus": "¹⁷O of atom 136", "is": "the most changed O within 4 Å", "neighbours_(and_how_many_O_each_metal_has)": "Zn at 1.93 Å (3 O), Zn at 1.95 Å (4 O), Zn at 1.98 Å (5 O), Zn at 2.01 Å (4 O)", "from_the_defect_Å": 2.67, "in_the_perfect_film": "Zn at 1.92 Å (4 O), Zn at 1.93 Å (4 O), Zn at 1.95 Å (5 O), Zn at 2.07 Å (5 O)", "moved_from_there_Å": 0.11, "in_the_perfect_film_in_r²SCAN": {"C_Q_MHz": -1.55, "η": 0.9}, "C_Q_MHz": {"r²SCAN": -1.43, "LAK": -1.32, "HSE06": -1.51}, "η": {"r²SCAN": 0.21, "LAK": 0.21, "HSE06": 0.28}}, {"nucleus": "⁶⁷Zn of atom 59", "is": "the nearest metal to an H on metal", "neighbours": "O at 1.95, 1.98 and 2.03 Å; H at 1.63 Å; nearest metal Zn at 3.07 Å", "from_the_defect_Å": 1.63, "in_the_perfect_film": "O at 1.92, 1.97, 1.97 and 2.12 Å; nearest metal Ga at 2.79 Å", "moved_from_there_Å": 0.2, "in_the_perfect_film_in_r²SCAN": {"C_Q_MHz": 27.2, "η": 0.41}, "C_Q_MHz": {"r²SCAN": 15.5, "LAK": 16.0, "HSE06": 16.1}, "η": {"r²SCAN": 0.92, "LAK": 0.91, "HSE06": 0.9}}, {"nucleus": "⁷¹Ga of atom 13", "is": "a metal with a share of the trapped electrons", "neighbours": "O at 1.91 and 1.93 Å; nearest metal Zn at 2.57 Å", "from_the_defect_Å": 2.3, "in_the_perfect_film": "O at 1.84, 1.85, 1.87 and 1.90 Å; nearest metal Zn at 2.79 Å", "moved_from_there_Å": 0.59, "s_electrons_gained_in_r²SCAN": 0.21, "in_the_perfect_film_in_r²SCAN": {"C_Q_MHz": 17.8, "η": 0.66}, "C_Q_MHz": {"r²SCAN": 47.9, "LAK": 48.8, "HSE06": 48.8}, "η": {"r²SCAN": 0.82, "LAK": 0.85, "HSE06": 0.84}}, {"nucleus": "⁶⁷Zn of atom 38", "is": "a metal with a share of the trapped electrons", "neighbours": "O at 1.97, 2.06 and 2.23 Å; nearest metal Ga at 2.57 Å", "from_the_defect_Å": 3.48, "in_the_perfect_film": "O at 1.96, 1.98, 2.00 and 2.00 Å; nearest metal Zn at 2.98 Å", "moved_from_there_Å": 0.39, "s_electrons_gained_in_r²SCAN": 0.05, "in_the_perfect_film_in_r²SCAN": {"C_Q_MHz": -10.8, "η": 0.35}, "C_Q_MHz": {"r²SCAN": 21.1, "LAK": 21.9, "HSE06": 21.8}, "η": {"r²SCAN": 0.95, "LAK": 0.99, "HSE06": 0.98}}], "other_atoms_within_4_Å": {"columns": "the atom (and its neighbours), its distance from the defect in Å, C_Q in MHz in the perfect film in r²SCAN, the same here in r²SCAN, LAK and HSE06, and η here in r²SCAN", "rows": ["Zn 62 (3 O and 1 H, was 4 O) 1.90 17.4 31.9 32.4 32.3 0.49", "Zn 63 (4 O, was 5 O) 2.31 -22.0 -24.6 -25.1 -25.8 0.78", "O 101 (GaZn3) 2.43 -2.77 -2.93 -2.84 -2.97 0.06", "O 120 (GaZn2) 2.60 4.60 4.99 4.70 5.08 0.28", "O 153 (GaZn2) 2.73 3.79 4.86 4.60 5.00 0.68", "O 116 (Zn4) 2.83 -0.87 -1.61 -1.49 -1.62 0.27", "O 132 (Zn4) 3.11 3.86 2.87 2.73 2.94 0.41", "O 112 (GaZn3) 3.16 -3.68 -3.63 -3.47 -3.75 0.40", "O 111 (GaZn2) 3.22 4.84 4.42 4.08 4.63 0.71", "Zn 27 (4 O) 3.34 -13.6 -18.5 -18.8 -19.3 0.51", "Zn 57 (4 O, was 5 O) 3.40 -22.5 -26.1 26.5 -27.0 0.99", "Zn 39 (4 O) 3.48 22.1 22.9 23.3 23.2 0.64", "O 105 (Zn4) 3.68 2.87 2.67 2.60 2.68 0.63", "O 118 (GaZn3) 3.75 2.81 2.71 2.59 2.81 0.62", "Zn 25 (5 O) 3.76 15.4 -12.0 -12.3 -12.5 0.54", "Ga 2 (4 O) 3.81 -11.2 -11.0 -11.0 -11.6 0.90", "Zn 30 (4 O) 3.82 23.5 25.1 25.6 25.6 0.05", "O 109 (GaZn2) 3.85 4.69 4.47 4.09 4.69 0.80", "Zn 71 (4 O) 3.88 7.3 9.5 9.7 9.6 0.67", "Zn 68 (4 O) 3.92 -40.0 -29.0 -29.4 -30.5 0.72"]}, "run_times": ["r²SCAN ground state, with core levels and field gradients, in VASP, 2 runs (156 atoms): 440 to 522 s each on 16 vCPUs (AMD EPYC).", "LAK ground state, with core levels and field gradients, in VASP (156 atoms): 868 s on 16 vCPUs (AMD EPYC).", "HSE06 ground state, with core levels and field gradients, in VASP (156 atoms): 3,405 s on 16 vCPUs (AMD EPYC)."]}